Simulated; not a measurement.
{"material": "amorphous Be₂P₂O₇ on 4H-SiC", "family": "amorphous insulators on GaN and silicon carbide", "design": {"channel": "4H-SiC", "host": "P", "guest": "Be", "share": 0.5, "nitrogen": 0}, "what": "one periodic stack of amorphous Be₂P₂O₇ and 4H-SiC(0001), with two interfaces", "formula": "Be20C120H24O82P20Si120", "method": "Quenched from the melt with the learned potential PET-MAD, and partly relaxed in r²SCAN with the channel's inner planes held. The barriers use this stack's line-up, HSE06 edges for the channel, and dielectric-dependent PBE0 edges for the vibrating glass. The channel is two mirrored halves, whose backs are capped with hydrogen and face each other across a gap.", "check_against_measurements": {"summary": "Barriers for holes were compared with 18 photoemission values from three groups, mostly of simple oxides on GaN. A change of insulator within one group's values was 0.63 eV off, against 1.03 eV for predicting no change, but among the metal oxides alone it was hardly better than predicting no change. Barriers for electrons failed the same check (1.6 eV off, no better than no change), and oxynitrides, the interface's own dipole and the other properties are unchecked.", "properties": {"barrier for holes": {"bar": "missed, with an error in a change of 0.63 eV, where 0.5 was allowed and predicting no change gives 1.03", "least_change_taken_as_resolved": "0.65 eV"}}, "failed": {"barrier for electrons": "an error in a change of 1.63 eV, against a bar of 0.50 and 1.60 for predicting no change"}}, "known_limit": "Against 12 measured cases on GaN and SiC, ten of this method's conduction edges were within about 0.8 eV, as often high as low. MgO's was about 3 eV too low, and that of an oxide of Al and Ti 1.5 eV too high. So a change in the barrier for electrons between insulators was no better than predicting none.", "caveats": ["By our own rule, a cell is partly crystallised if its cations' strongest Bragg peak is over half a perfect crystal's. Glassy ones have 0.15 to 0.4 of it, and some lie between.", "The hybrid's gaps of these glasses can miss those of real films by about 2 eV either way. Silica's is 9.9 eV against a measured 8.9 (Afanas'ev and Stesmans, 2000), and MgO's barriers on GaN are 2.3 eV for holes and 0.1 for electrons, against a measured 1.2 and 2.8 (Supardan and colleagues, 2019)."], "quench_ps": 13.8, "partly_crystallised": false, "strongest_bragg_peak_of_the_cations": 0.174, "barriers_ev": {"electrons": 3.974, "holes": 2.513}, "r2scan_gap_at_one_k_point_ev": 0.009, "largest_force_left_ev_angstrom": 0.172, "structure_from_learned_potential": {"lattice_angstrom": [[9.228, 5.328, 0.0], [-9.228, 5.328, 0.0], [0.0, 0.0, 46.531]], "sites_fractional": [["Si", 0.9975, 0.5021, 0.5875], ["Si", 0.1657, 0.831, 0.5899], ["Si", 0.9993, 0.0028, 0.5875], ["Si", 0.164, 0.3368, 0.5902], ["Si", 0.3252, 0.6634, 0.5902], ["Si", 0.3289, 0.1718, 0.5919], ["Si", 0.5009, 0.5062, 0.5916], ["Si", 0.6685, 0.8382, 0.5875], ["Si", 0.4994, 0.0073, 0.5903], ["Si", 0.6687, 0.3382, 0.5912], ["Si", 0.8375, 0.6677, 0.5907], ["Si", 0.8343, 0.1679, 0.5879], ["C", 0.166, 0.6682, 0.5742], ["C", 0.3313, 0.0031, 0.5772], ["C", 0.1648, 0.1701, 0.5759], ["C", 0.3347, 0.5026, 0.5765], ["C", 0.4968, 0.835, 0.5776], ["C", 0.4994, 0.3372, 0.5778], ["C", 0.6686, 0.6694, 0.5771], ["C", 0.8332, 0.0022, 0.5736], ["C", 0.6669, 0.1695, 0.5764], ["C", 0.8311, 0.5013, 0.575], ["C", 0.0018, 0.8362, 0.5761], ["C", 0.9976, 0.3344, 0.575], ["Si", 0.1667, 0.667, 0.5346], ["Si", 0.3328, 0.0006, 0.5358], ["Si", 0.1667, 0.1675, 0.5353], ["Si", 0.3338, 0.5004, 0.5356], ["Si", 0.4987, 0.8336, 0.5355], ["Si", 0.4998, 0.3344, 0.5362], ["Si", 0.6669, 0.6663, 0.5355], ["Si", 0.8336, 0.0005, 0.5339], ["Si", 0.6667, 0.1674, 0.5353], ["Si", 0.8326, 0.5, 0.535], ["Si", 0.0005, 0.8334, 0.5352], ["Si", 0.9995, 0.3333, 0.5348], ["C", 0.1667, 0.5, 0.5214], ["C", 0.3333, 0.8333, 0.5214], ["C", 0.1667, 1.0, 0.5214], ["C", 0.3333, 0.3333, 0.5214], ["C", 0.5, 0.6667, 0.5214], ["C", 0.5, 0.1667, 0.5214], ["C", 0.6667, 0.5, 0.5214], ["C", 0.8333, 0.8333, 0.5214], ["C", 0.6667, 1.0, 0.5214], ["C", 0.8333, 0.3333, 0.5214], ["C", 0.0, 0.6667, 0.5214], ["C", 0.0, 0.1667, 0.5214], ["Si", 0.1667, 0.5, 0.4807], ["Si", 0.3333, 0.8333, 0.4807], ["Si", 0.1667, 1.0, 0.4807], ["Si", 0.3333, 0.3333, 0.4807], ["Si", 0.5, 0.6667, 0.4807], ["Si", 0.5, 0.1667, 0.4807], ["Si", 0.6667, 0.5, 0.4807], ["Si", 0.8333, 0.8333, 0.4807], ["Si", 0.6667, 1.0, 0.4807], ["Si", 0.8333, 0.3333, 0.4807], ["Si", 0.0, 0.6667, 0.4807], ["Si", 0.0, 0.1667, 0.4807], ["C", 0.1667, 0.6667, 0.4672], ["C", 0.3333, 0.0, 0.4672], ["C", 0.1667, 0.1667, 0.4672], ["C", 0.3333, 0.5, 0.4672], ["C", 0.5, 0.8333, 0.4672], ["C", 0.5, 0.3333, 0.4672], ["C", 0.6667, 0.6667, 0.4672], ["C", 0.8333, 0.0, 0.4672], ["C", 0.6667, 0.1667, 0.4672], ["C", 0.8333, 0.5, 0.4672], ["C", 0.0, 0.8333, 0.4672], ["C", 0.0, 0.3333, 0.4672], ["Si", 0.1667, 0.6667, 0.4266], ["Si", 0.3333, 0.0, 0.4266], ["Si", 0.1667, 0.1667, 0.4266], ["Si", 0.3333, 0.5, 0.4266], ["Si", 0.5, 0.8333, 0.4266], ["Si", 0.5, 0.3333, 0.4266], ["Si", 0.6667, 0.6667, 0.4266], ["Si", 0.8333, 0.0, 0.4266], ["Si", 0.6667, 0.1667, 0.4266], ["Si", 0.8333, 0.5, 0.4266], ["Si", 0.0, 0.8333, 0.4266], ["Si", 0.0, 0.3333, 0.4266], ["C", 1.0, 0.5, 0.4132], ["C", 0.1667, 0.8333, 0.4132], ["C", 0.0, 0.0, 0.4132], ["C", 0.1667, 0.3333, 0.4132], ["C", 0.3333, 0.6667, 0.4132], ["C", 0.3333, 0.1667, 0.4132], ["C", 0.5, 0.5, 0.4132], ["C", 0.6667, 0.8333, 0.4132], ["C", 0.5, 1.0, 0.4132], ["C", 0.6667, 0.3333, 0.4132], ["C", 0.8333, 0.6667, 0.4132], ["C", 0.8333, 0.1667, 0.4132], ["Si", 1.0, 0.5, 0.3725], ["Si", 0.1667, 0.8333, 0.3725], ["Si", 0.0, 0.0, 0.3725], ["Si", 0.1667, 0.3333, 0.3725], ["Si", 0.3333, 0.6667, 0.3725], ["Si", 0.3333, 0.1667, 0.3725], ["Si", 0.5, 0.5, 0.3725], ["Si", 0.6667, 0.8333, 0.3725], ["Si", 0.5, 1.0, 0.3725], ["Si", 0.6667, 0.3333, 0.3725], ["Si", 0.8333, 0.6667, 0.3725], ["Si", 0.8333, 0.1667, 0.3725], ["C", 0.1667, 0.6667, 0.3589], ["C", 0.3333, 0.0, 0.3589], ["C", 0.1667, 0.1667, 0.3589], ["C", 0.3333, 0.5, 0.3589], ["C", 0.5, 0.8333, 0.3589], ["C", 0.5, 0.3333, 0.3589], ["C", 0.6667, 0.6667, 0.3589], ["C", 0.8333, 0.0, 0.3589], ["C", 0.6667, 0.1667, 0.3589], ["C", 0.8333, 0.5, 0.3589], ["C", 0.0, 0.8333, 0.3589], ["C", 0.0, 0.3333, 0.3589], ["H", 0.1667, 0.6667, 0.336], ["H", 0.3333, 0.0, 0.336], ["H", 0.1667, 0.1667, 0.336], ["H", 0.3333, 0.5, 0.336], ["H", 0.5, 0.8333, 0.336], ["H", 0.5, 0.3333, 0.336], ["H", 0.6667, 0.6667, 0.336], ["H", 0.8333, 0.0, 0.336], ["H", 0.6667, 0.1667, 0.336], ["H", 0.8333, 0.5, 0.336], ["H", 0.0, 0.8333, 0.336], ["H", 0.0, 0.3333, 0.336], ["Si", 0.9986, 0.5056, 0.9992], ["Si", 0.173, 0.8397, 0.0036], ["Si", 0.9989, 0.0038, 0.0007], ["Si", 0.1714, 0.3364, 0.9973], ["Si", 0.3349, 0.6677, 0.9983], ["Si", 0.3319, 0.1662, 0.0002], ["Si", 0.5039, 0.509, 0.9994], ["Si", 0.6754, 0.8406, 0.0012], ["Si", 0.4996, 0.0036, 0.001], ["Si", 0.665, 0.3327, 0.997], ["Si", 0.8384, 0.6691, 0.0012], ["Si", 0.8354, 0.1651, 0.9997], ["C", 0.1688, 0.6683, 0.0136], ["C", 0.3376, 0.0056, 0.0163], ["C", 0.1675, 0.1673, 0.0135], ["C", 0.3369, 0.5051, 0.0133], ["C", 0.5022, 0.8357, 0.0125], ["C", 0.4994, 0.3365, 0.0118], ["C", 0.672, 0.6713, 0.0141], ["C", 0.8365, 0.0041, 0.0159], ["C", 0.6685, 0.1685, 0.0128], ["C", 0.8311, 0.4991, 0.0137], ["C", 0.0031, 0.8374, 0.0143], ["C", 0.0009, 0.3374, 0.0118], ["Si", 0.1671, 0.6659, 0.054], ["Si", 0.3343, 0.0015, 0.0553], ["Si", 0.1669, 0.167, 0.0537], ["Si", 0.3337, 0.5007, 0.0535], ["Si", 0.5001, 0.8334, 0.0536], ["Si", 0.4997, 0.3341, 0.0531], ["Si", 0.6675, 0.6673, 0.0542], ["Si", 0.834, 0.001, 0.0549], ["Si", 0.6673, 0.1673, 0.0535], ["Si", 0.8324, 0.4989, 0.0538], ["Si", 0.0002, 0.8344, 0.0545], ["Si", 0.0002, 0.3341, 0.053], ["C", 0.1667, 0.5, 0.0675], ["C", 0.3333, 0.8333, 0.0675], ["C", 0.1667, 1.0, 0.0675], ["C", 0.3333, 0.3333, 0.0675], ["C", 0.5, 0.6667, 0.0675], ["C", 0.5, 0.1667, 0.0675], ["C", 0.6667, 0.5, 0.0675], ["C", 0.8333, 0.8333, 0.0675], ["C", 0.6667, 1.0, 0.0675], ["C", 0.8333, 0.3333, 0.0675], ["C", 0.0, 0.6667, 0.0675], ["C", 0.0, 0.1667, 0.0675], ["Si", 0.1667, 0.5, 0.1082], ["Si", 0.3333, 0.8333, 0.1082], ["Si", 0.1667, 1.0, 0.1082], ["Si", 0.3333, 0.3333, 0.1082], ["Si", 0.5, 0.6667, 0.1082], ["Si", 0.5, 0.1667, 0.1082], ["Si", 0.6667, 0.5, 0.1082], ["Si", 0.8333, 0.8333, 0.1082], ["Si", 0.6667, 1.0, 0.1082], ["Si", 0.8333, 0.3333, 0.1082], ["Si", 0.0, 0.6667, 0.1082], ["Si", 0.0, 0.1667, 0.1082], ["C", 0.1667, 0.6667, 0.1218], ["C", 0.3333, 0.0, 0.1218], ["C", 0.1667, 0.1667, 0.1218], ["C", 0.3333, 0.5, 0.1218], ["C", 0.5, 0.8333, 0.1218], ["C", 0.5, 0.3333, 0.1218], ["C", 0.6667, 0.6667, 0.1218], ["C", 0.8333, 0.0, 0.1218], ["C", 0.6667, 0.1667, 0.1218], ["C", 0.8333, 0.5, 0.1218], ["C", 0.0, 0.8333, 0.1218], ["C", 0.0, 0.3333, 0.1218], ["Si", 0.1667, 0.6667, 0.1623], ["Si", 0.3333, 0.0, 0.1623], ["Si", 0.1667, 0.1667, 0.1623], ["Si", 0.3333, 0.5, 0.1623], ["Si", 0.5, 0.8333, 0.1623], ["Si", 0.5, 0.3333, 0.1623], ["Si", 0.6667, 0.6667, 0.1623], ["Si", 0.8333, 0.0, 0.1623], ["Si", 0.6667, 0.1667, 0.1623], ["Si", 0.8333, 0.5, 0.1623], ["Si", 0.0, 0.8333, 0.1623], ["Si", 0.0, 0.3333, 0.1623], ["C", 1.0, 0.5, 0.1757], ["C", 0.1667, 0.8333, 0.1757], ["C", 0.0, 0.0, 0.1757], ["C", 0.1667, 0.3333, 0.1757], ["C", 0.3333, 0.6667, 0.1757], ["C", 0.3333, 0.1667, 0.1757], ["C", 0.5, 0.5, 0.1757], ["C", 0.6667, 0.8333, 0.1757], ["C", 0.5, 1.0, 0.1757], ["C", 0.6667, 0.3333, 0.1757], ["C", 0.8333, 0.6667, 0.1757], ["C", 0.8333, 0.1667, 0.1757], ["Si", 1.0, 0.5, 0.2164], ["Si", 0.1667, 0.8333, 0.2164], ["Si", 0.0, 0.0, 0.2164], ["Si", 0.1667, 0.3333, 0.2164], ["Si", 0.3333, 0.6667, 0.2164], ["Si", 0.3333, 0.1667, 0.2164], ["Si", 0.5, 0.5, 0.2164], ["Si", 0.6667, 0.8333, 0.2164], ["Si", 0.5, 1.0, 0.2164], ["Si", 0.6667, 0.3333, 0.2164], ["Si", 0.8333, 0.6667, 0.2164], ["Si", 0.8333, 0.1667, 0.2164], ["C", 0.1667, 0.6667, 0.23], ["C", 0.3333, 0.0, 0.23], ["C", 0.1667, 0.1667, 0.23], ["C", 0.3333, 0.5, 0.23], ["C", 0.5, 0.8333, 0.23], ["C", 0.5, 0.3333, 0.23], ["C", 0.6667, 0.6667, 0.23], ["C", 0.8333, 0.0, 0.23], ["C", 0.6667, 0.1667, 0.23], ["C", 0.8333, 0.5, 0.23], ["C", 0.0, 0.8333, 0.23], ["C", 0.0, 0.3333, 0.23], ["H", 0.1667, 0.6667, 0.253], ["H", 0.3333, 0.0, 0.253], ["H", 0.1667, 0.1667, 0.253], ["H", 0.3333, 0.5, 0.253], ["H", 0.5, 0.8333, 0.253], ["H", 0.5, 0.3333, 0.253], ["H", 0.6667, 0.6667, 0.253], ["H", 0.8333, 0.0, 0.253], ["H", 0.6667, 0.1667, 0.253], ["H", 0.8333, 0.5, 0.253], ["H", 0.0, 0.8333, 0.253], ["H", 0.0, 0.3333, 0.253], ["O", 0.8878, 0.0448, 0.855], ["O", 0.0083, 0.5149, 0.6223], ["P", 0.4441, 0.184, 0.8425], ["O", 0.9683, 0.4933, 0.8127], ["O", 0.8137, 0.3704, 0.6766], ["P", 0.007, 0.542, 0.78], ["Be", 0.8706, 0.0539, 0.7891], ["O", 0.1435, 0.8018, 0.8765], ["O", 0.0073, 0.4983, 0.7145], ["O", 0.9918, 0.6326, 0.6705], ["P", 0.93, 0.6124, 0.9443], ["O", 0.6187, 0.0768, 0.6739], ["O", 0.861, 0.6747, 0.9666], ["O", 0.1888, 0.978, 0.7971], ["P", 0.7527, 0.0399, 0.7327], ["P", 0.5401, 0.7136, 0.8424], ["Be", 0.9609, 0.9888, 0.8354], ["Be", 0.3131, 0.1735, 0.6582], ["O", 0.8297, 0.1326, 0.9653], ["O", 0.9729, 0.0022, 0.6235], ["O", 0.2968, 0.6516, 0.6253], ["O", 0.5339, 0.5567, 0.9658], ["O", 0.6647, 0.0648, 0.8521], ["O", 0.6222, 0.7429, 0.8138], ["O", 0.0999, 0.7055, 0.7818], ["O", 0.4063, 0.0321, 0.8497], ["Be", 0.4737, 0.307, 0.7432], ["O", 0.3938, 0.4946, 0.6764], ["P", 0.821, 0.129, 0.8425], ["O", 0.7356, 0.5232, 0.8112], ["O", 0.3738, 0.9228, 0.7246], ["O", 0.4243, 0.0309, 0.775], ["P", 0.836, 0.0014, 0.6353], ["O", 0.0749, 0.4669, 0.7647], ["Be", 0.7072, 0.4043, 0.6548], ["O", 0.696, 0.8684, 0.623], ["O", 0.5145, 0.3972, 0.9261], ["O", 0.5017, 0.025, 0.6255], ["O", 0.6318, 0.7073, 0.6705], ["O", 0.3079, 0.9621, 0.9218], ["O", 0.6151, 0.4646, 0.6688], ["Be", 0.1305, 0.4755, 0.6362], ["O", 0.3299, 0.6687, 0.9637], ["P", 0.6904, 0.3935, 0.8706], ["Be", 0.9312, 0.4135, 0.8423], ["Be", 0.8766, 0.5755, 0.8281], ["O", 0.0873, 0.4571, 0.6684], ["O", 0.5373, 0.2016, 0.7333], ["O", 0.4535, 0.7941, 0.8434], ["O", 0.2442, 0.2285, 0.682], ["P", 0.7311, 0.5386, 0.7784], ["O", 0.8498, 0.4855, 0.8589], ["O", 0.3261, 0.1299, 0.9649], ["P", 0.5333, 0.5439, 0.9317], ["P", 0.328, 0.9928, 0.9527], ["O", 0.6983, 0.8996, 0.716], ["O", 0.6687, 0.6676, 0.919], ["O", 0.6299, 0.4985, 0.8709], ["Be", 0.1855, 0.7852, 0.9081], ["O", 0.0459, 0.734, 0.9281], ["O", 0.677, 0.3392, 0.6254], ["O", 0.6193, 0.0298, 0.7502], ["O", 0.8556, 0.5038, 0.7665], ["Be", 0.7086, 0.8571, 0.685], ["P", 0.5445, 0.5524, 0.6606], ["Be", 0.7226, 0.6984, 0.8856], ["P", 0.3272, 0.0957, 0.7841], ["O", 0.2449, 0.6746, 0.9136], ["O", 0.5133, 0.8342, 0.9268], ["O", 0.6559, 0.3217, 0.9633], ["O", 0.999, 0.741, 0.8307], ["O", 0.3732, 0.8583, 0.6646], ["O", 0.8564, 0.0536, 0.7564], ["O", 0.6598, 0.3028, 0.8969], ["P", 0.0296, 0.8228, 0.8619], ["O", 0.1588, 0.8035, 0.6253], ["O", 0.8151, 0.1763, 0.7143], ["O", 0.3852, 0.2651, 0.8592], ["O", 0.5929, 0.429, 0.7653], ["O", 0.8115, 0.5055, 0.926], ["O", 0.8299, 0.989, 0.6673], ["Be", 0.5056, 0.9546, 0.8484], ["O", 0.5098, 0.5352, 0.6276], ["O", 0.0802, 0.9765, 0.8523], ["O", 0.6435, 0.76, 0.8679], ["O", 0.9929, 0.5347, 0.9646], ["Be", 0.7646, 0.7919, 0.7974], ["O", 0.9115, 0.282, 0.8556], ["P", 0.3096, 0.3657, 0.7], ["O", 0.408, 0.1103, 0.6687], ["Be", 0.1023, 0.4482, 0.7302], ["O", 0.1542, 0.3545, 0.6239], ["O", 0.3117, 0.1802, 0.6257], ["O", 0.7042, 0.8608, 0.9669], ["Be", 0.096, 0.8158, 0.8022], ["O", 0.4695, 0.0045, 0.966], ["O", 0.3961, 0.5567, 0.9232], ["Be", 0.7482, 0.2076, 0.6877], ["P", 0.982, 0.4951, 0.6823], ["O", 0.3214, 0.1938, 0.7622], ["O", 0.974, 0.9996, 0.9661], ["O", 0.4268, 0.3811, 0.7202], ["Be", 0.6537, 0.3691, 0.93], ["O", 0.2031, 0.3966, 0.7165], ["O", 0.1854, 0.3333, 0.9643], ["O", 0.8602, 0.6651, 0.6247], ["O", 0.7814, 0.6979, 0.7733], ["Be", 0.2734, 0.7689, 0.6403], ["P", 0.3774, 0.6975, 0.9297], ["Be", 0.4686, 0.4384, 0.8577], ["O", 0.4335, 0.5477, 0.8457], ["Be", 0.9941, 0.6571, 0.6366], ["O", 0.8347, 0.145, 0.8096], ["P", 0.4722, 0.0193, 0.6592], ["P", 0.8344, 0.9956, 0.9486], ["O", 0.4164, 0.2006, 0.8101], ["P", 0.4816, 0.0447, 0.7412], ["O", 0.2001, 0.8631, 0.9692], ["O", 0.8995, 0.9409, 0.8046], ["O", 0.8875, 0.7552, 0.8782], ["O", 0.6156, 0.2851, 0.8444], ["O", 0.8367, 0.1402, 0.6241]]}, "structure_after_r2scan": {"lattice_angstrom": [[9.228, 5.328, 0.0], [-9.228, 5.328, 0.0], [0.0, 0.0, 46.531]], "sites_fractional": [["Si", 0.9989, 0.4988, 0.587], ["Si", 0.1613, 0.8255, 0.5899], ["Si", 0.9989, 0.9998, 0.5871], ["Si", 0.1649, 0.3352, 0.5896], ["Si", 0.3301, 0.6679, 0.59], ["Si", 0.3282, 0.1657, 0.5911], ["Si", 0.4989, 0.5025, 0.592], ["Si", 0.668, 0.8353, 0.587], ["Si", 0.5004, 0.0027, 0.5896], ["Si", 0.6691, 0.335, 0.5913], ["Si", 0.8361, 0.6642, 0.5905], ["Si", 0.8332, 0.1634, 0.5876], ["C", 0.1653, 0.6647, 0.574], ["C", 0.3302, 0.9973, 0.5771], ["C", 0.1645, 0.1674, 0.5755], ["C", 0.3342, 0.5015, 0.5766], ["C", 0.4994, 0.8343, 0.576], ["C", 0.4983, 0.334, 0.5779], ["C", 0.6663, 0.6652, 0.5771], ["C", 0.833, 0.9992, 0.5732], ["C", 0.6666, 0.1667, 0.5761], ["C", 0.8309, 0.4977, 0.5748], ["C", 0.9996, 0.833, 0.5757], ["C", 0.9966, 0.3303, 0.5746], ["Si", 0.167, 0.6669, 0.5346], ["Si", 0.3327, 0.9995, 0.5358], ["Si", 0.1669, 0.1673, 0.5351], ["Si", 0.3341, 0.5006, 0.5357], ["Si", 0.4997, 0.8337, 0.5352], ["Si", 0.5001, 0.3342, 0.5363], ["Si", 0.6667, 0.6657, 0.5357], ["Si", 0.8337, 0.0004, 0.5338], ["Si", 0.6671, 0.1674, 0.5353], ["Si", 0.8328, 0.4997, 0.535], ["Si", 0.0005, 0.8333, 0.5352], ["Si", 0.9995, 0.3328, 0.5346], ["C", 0.1667, 0.5, 0.5214], ["C", 0.3333, 0.8333, 0.5214], ["C", 0.1667, 1.0, 0.5214], ["C", 0.3333, 0.3333, 0.5214], ["C", 0.5, 0.6667, 0.5214], ["C", 0.5, 0.1667, 0.5214], ["C", 0.6667, 0.5, 0.5214], ["C", 0.8333, 0.8333, 0.5214], ["C", 0.6667, 1.0, 0.5214], ["C", 0.8333, 0.3333, 0.5214], ["C", 0.0, 0.6667, 0.5214], ["C", 0.0, 0.1667, 0.5214], ["Si", 0.1667, 0.5, 0.4807], ["Si", 0.3333, 0.8333, 0.4807], ["Si", 0.1667, 1.0, 0.4807], ["Si", 0.3333, 0.3333, 0.4807], ["Si", 0.5, 0.6667, 0.4807], ["Si", 0.5, 0.1667, 0.4807], ["Si", 0.6667, 0.5, 0.4807], ["Si", 0.8333, 0.8333, 0.4807], ["Si", 0.6667, 1.0, 0.4807], ["Si", 0.8333, 0.3333, 0.4807], ["Si", 0.0, 0.6667, 0.4807], ["Si", 0.0, 0.1667, 0.4807], ["C", 0.1667, 0.6667, 0.4672], ["C", 0.3333, 0.0, 0.4672], ["C", 0.1667, 0.1667, 0.4672], ["C", 0.3333, 0.5, 0.4672], ["C", 0.5, 0.8333, 0.4672], ["C", 0.5, 0.3333, 0.4672], ["C", 0.6667, 0.6667, 0.4672], ["C", 0.8333, 0.0, 0.4672], ["C", 0.6667, 0.1667, 0.4672], ["C", 0.8333, 0.5, 0.4672], ["C", 0.0, 0.8333, 0.4672], ["C", 0.0, 0.3333, 0.4672], ["Si", 0.1667, 0.6667, 0.4266], ["Si", 0.3333, 0.0, 0.4266], ["Si", 0.1667, 0.1667, 0.4266], ["Si", 0.3333, 0.5, 0.4266], ["Si", 0.5, 0.8333, 0.4266], ["Si", 0.5, 0.3333, 0.4266], ["Si", 0.6667, 0.6667, 0.4266], ["Si", 0.8333, 0.0, 0.4266], ["Si", 0.6667, 0.1667, 0.4266], ["Si", 0.8333, 0.5, 0.4266], ["Si", 0.0, 0.8333, 0.4266], ["Si", 0.0, 0.3333, 0.4266], ["C", 1.0, 0.5, 0.4132], ["C", 0.1667, 0.8333, 0.4132], ["C", 0.0, 0.0, 0.4132], ["C", 0.1667, 0.3333, 0.4132], ["C", 0.3333, 0.6667, 0.4132], ["C", 0.3333, 0.1667, 0.4132], ["C", 0.5, 0.5, 0.4132], ["C", 0.6667, 0.8333, 0.4132], ["C", 0.5, 1.0, 0.4132], ["C", 0.6667, 0.3333, 0.4132], ["C", 0.8333, 0.6667, 0.4132], ["C", 0.8333, 0.1667, 0.4132], ["Si", 1.0, 0.5, 0.3725], ["Si", 0.1667, 0.8333, 0.3725], ["Si", 0.0, 0.0, 0.3725], ["Si", 0.1667, 0.3333, 0.3725], ["Si", 0.3333, 0.6667, 0.3725], ["Si", 0.3333, 0.1667, 0.3725], ["Si", 0.5, 0.5, 0.3725], ["Si", 0.6667, 0.8333, 0.3725], ["Si", 0.5, 1.0, 0.3725], ["Si", 0.6667, 0.3333, 0.3725], ["Si", 0.8333, 0.6667, 0.3725], ["Si", 0.8333, 0.1667, 0.3725], ["C", 0.1667, 0.6667, 0.3589], ["C", 0.3333, 0.0, 0.3589], ["C", 0.1667, 0.1667, 0.3589], ["C", 0.3333, 0.5, 0.3589], ["C", 0.5, 0.8333, 0.3589], ["C", 0.5, 0.3333, 0.3589], ["C", 0.6667, 0.6667, 0.3589], ["C", 0.8333, 0.0, 0.3589], ["C", 0.6667, 0.1667, 0.3589], ["C", 0.8333, 0.5, 0.3589], ["C", 0.0, 0.8333, 0.3589], ["C", 0.0, 0.3333, 0.3589], ["H", 0.1667, 0.6667, 0.336], ["H", 0.3333, 0.0, 0.336], ["H", 0.1667, 0.1667, 0.336], ["H", 0.3333, 0.5, 0.336], ["H", 0.5, 0.8333, 0.336], ["H", 0.5, 0.3333, 0.336], ["H", 0.6667, 0.6667, 0.336], ["H", 0.8333, 0.0, 0.336], ["H", 0.6667, 0.1667, 0.336], ["H", 0.8333, 0.5, 0.336], ["H", 0.0, 0.8333, 0.336], ["H", 0.0, 0.3333, 0.336], ["Si", 0.9964, 0.502, 0.9992], ["Si", 0.1701, 0.8355, 0.0032], ["Si", 0.9965, 0.9996, 0.0006], ["Si", 0.1698, 0.3344, 0.9978], ["Si", 0.3337, 0.6647, 0.9987], ["Si", 0.3314, 0.1624, 0.9993], ["Si", 0.5033, 0.5048, 0.9994], ["Si", 0.6727, 0.8371, 0.0009], ["Si", 0.4973, 0.9997, 0.0004], ["Si", 0.6634, 0.3287, 0.9973], ["Si", 0.8355, 0.6643, 0.0008], ["Si", 0.8332, 0.1628, 0.9999], ["C", 0.167, 0.6649, 0.0132], ["C", 0.3352, 0.0018, 0.0157], ["C", 0.1664, 0.1635, 0.0129], ["C", 0.3358, 0.5015, 0.0131], ["C", 0.5004, 0.8326, 0.0123], ["C", 0.4976, 0.3328, 0.0116], ["C", 0.6702, 0.6683, 0.0135], ["C", 0.8344, 0.001, 0.0156], ["C", 0.6662, 0.1644, 0.0126], ["C", 0.8295, 0.4958, 0.0136], ["C", 0.0004, 0.8334, 0.0137], ["C", 0.9998, 0.3345, 0.0116], ["Si", 0.1668, 0.6657, 0.0539], ["Si", 0.3342, 0.0012, 0.055], ["Si", 0.1669, 0.1669, 0.0537], ["Si", 0.3336, 0.5001, 0.0536], ["Si", 0.5, 0.8332, 0.0536], ["Si", 0.4994, 0.3333, 0.0531], ["Si", 0.6675, 0.667, 0.054], ["Si", 0.8336, 0.0004, 0.0548], ["Si", 0.6668, 0.1665, 0.0535], ["Si", 0.8322, 0.4986, 0.0538], ["Si", 0.9998, 0.8336, 0.0543], ["Si", 1.0, 0.3338, 0.0531], ["C", 0.1667, 0.5, 0.0675], ["C", 0.3333, 0.8333, 0.0675], ["C", 0.1667, 1.0, 0.0675], ["C", 0.3333, 0.3333, 0.0675], ["C", 0.5, 0.6667, 0.0675], ["C", 0.5, 0.1667, 0.0675], ["C", 0.6667, 0.5, 0.0675], ["C", 0.8333, 0.8333, 0.0675], ["C", 0.6667, 1.0, 0.0675], ["C", 0.8333, 0.3333, 0.0675], ["C", 0.0, 0.6667, 0.0675], ["C", 0.0, 0.1667, 0.0675], ["Si", 0.1667, 0.5, 0.1082], ["Si", 0.3333, 0.8333, 0.1082], ["Si", 0.1667, 1.0, 0.1082], ["Si", 0.3333, 0.3333, 0.1082], ["Si", 0.5, 0.6667, 0.1082], ["Si", 0.5, 0.1667, 0.1082], ["Si", 0.6667, 0.5, 0.1082], ["Si", 0.8333, 0.8333, 0.1082], ["Si", 0.6667, 1.0, 0.1082], ["Si", 0.8333, 0.3333, 0.1082], ["Si", 0.0, 0.6667, 0.1082], ["Si", 0.0, 0.1667, 0.1082], ["C", 0.1667, 0.6667, 0.1218], ["C", 0.3333, 0.0, 0.1218], ["C", 0.1667, 0.1667, 0.1218], ["C", 0.3333, 0.5, 0.1218], ["C", 0.5, 0.8333, 0.1218], ["C", 0.5, 0.3333, 0.1218], ["C", 0.6667, 0.6667, 0.1218], ["C", 0.8333, 0.0, 0.1218], ["C", 0.6667, 0.1667, 0.1218], ["C", 0.8333, 0.5, 0.1218], ["C", 0.0, 0.8333, 0.1218], ["C", 0.0, 0.3333, 0.1218], ["Si", 0.1667, 0.6667, 0.1623], ["Si", 0.3333, 0.0, 0.1623], ["Si", 0.1667, 0.1667, 0.1623], ["Si", 0.3333, 0.5, 0.1623], ["Si", 0.5, 0.8333, 0.1623], ["Si", 0.5, 0.3333, 0.1623], ["Si", 0.6667, 0.6667, 0.1623], ["Si", 0.8333, 0.0, 0.1623], ["Si", 0.6667, 0.1667, 0.1623], ["Si", 0.8333, 0.5, 0.1623], ["Si", 0.0, 0.8333, 0.1623], ["Si", 0.0, 0.3333, 0.1623], ["C", 1.0, 0.5, 0.1757], ["C", 0.1667, 0.8333, 0.1757], ["C", 0.0, 0.0, 0.1757], ["C", 0.1667, 0.3333, 0.1757], ["C", 0.3333, 0.6667, 0.1757], ["C", 0.3333, 0.1667, 0.1757], ["C", 0.5, 0.5, 0.1757], ["C", 0.6667, 0.8333, 0.1757], ["C", 0.5, 1.0, 0.1757], ["C", 0.6667, 0.3333, 0.1757], ["C", 0.8333, 0.6667, 0.1757], ["C", 0.8333, 0.1667, 0.1757], ["Si", 1.0, 0.5, 0.2164], ["Si", 0.1667, 0.8333, 0.2164], ["Si", 0.0, 0.0, 0.2164], ["Si", 0.1667, 0.3333, 0.2164], ["Si", 0.3333, 0.6667, 0.2164], ["Si", 0.3333, 0.1667, 0.2164], ["Si", 0.5, 0.5, 0.2164], ["Si", 0.6667, 0.8333, 0.2164], ["Si", 0.5, 1.0, 0.2164], ["Si", 0.6667, 0.3333, 0.2164], ["Si", 0.8333, 0.6667, 0.2164], ["Si", 0.8333, 0.1667, 0.2164], ["C", 0.1667, 0.6667, 0.23], ["C", 0.3333, 0.0, 0.23], ["C", 0.1667, 0.1667, 0.23], ["C", 0.3333, 0.5, 0.23], ["C", 0.5, 0.8333, 0.23], ["C", 0.5, 0.3333, 0.23], ["C", 0.6667, 0.6667, 0.23], ["C", 0.8333, 0.0, 0.23], ["C", 0.6667, 0.1667, 0.23], ["C", 0.8333, 0.5, 0.23], ["C", 0.0, 0.8333, 0.23], ["C", 0.0, 0.3333, 0.23], ["H", 0.1667, 0.6667, 0.253], ["H", 0.3333, 0.0, 0.253], ["H", 0.1667, 0.1667, 0.253], ["H", 0.3333, 0.5, 0.253], ["H", 0.5, 0.8333, 0.253], ["H", 0.5, 0.3333, 0.253], ["H", 0.6667, 0.6667, 0.253], ["H", 0.8333, 0.0, 0.253], ["H", 0.6667, 0.1667, 0.253], ["H", 0.8333, 0.5, 0.253], ["H", 0.0, 0.8333, 0.253], ["H", 0.0, 0.3333, 0.253], ["O", 0.8541, 0.9694, 0.8545], ["O", 0.0049, 0.5007, 0.6219], ["P", 0.4165, 0.1051, 0.8424], ["O", 0.9365, 0.4162, 0.8128], ["O", 0.773, 0.3339, 0.681], ["P", 0.9747, 0.4671, 0.7806], ["Be", 0.8375, 0.9863, 0.7897], ["O", 0.1207, 0.752, 0.8764], ["O", 0.9918, 0.4644, 0.7148], ["O", 0.9697, 0.5911, 0.6704], ["P", 0.9192, 0.5966, 0.9439], ["O", 0.6142, 0.0439, 0.674], ["O", 0.8496, 0.6598, 0.9657], ["O", 0.1642, 0.9056, 0.7964], ["P", 0.7459, 0.0064, 0.7341], ["P", 0.4993, 0.6329, 0.84], ["Be", 0.9256, 0.9167, 0.8337], ["Be", 0.3272, 0.1709, 0.6567], ["O", 0.8302, 0.1317, 0.9649], ["O", 0.9705, 0.9956, 0.6228], ["O", 0.3229, 0.6827, 0.6243], ["O", 0.5309, 0.5449, 0.9652], ["O", 0.623, 0.9746, 0.8528], ["O", 0.581, 0.6611, 0.8113], ["O", 0.068, 0.631, 0.7815], ["O", 0.3698, 0.9504, 0.8491], ["Be", 0.4413, 0.2409, 0.7433], ["O", 0.3882, 0.4779, 0.6789], ["P", 0.7793, 0.0489, 0.8434], ["O", 0.7059, 0.45, 0.8113], ["O", 0.3816, 0.8548, 0.7206], ["O", 0.3847, 0.9477, 0.7709], ["P", 0.8346, 0.9942, 0.6353], ["O", 0.0408, 0.3937, 0.7639], ["Be", 0.6614, 0.3516, 0.6574], ["O", 0.6951, 0.8642, 0.6222], ["O", 0.5049, 0.3778, 0.9258], ["O", 0.5113, 0.0153, 0.6248], ["O", 0.6228, 0.6952, 0.6689], ["O", 0.2996, 0.9492, 0.9211], ["O", 0.6032, 0.4495, 0.6686], ["Be", 0.0694, 0.4112, 0.6375], ["O", 0.3327, 0.6597, 0.9637], ["P", 0.659, 0.326, 0.8719], ["Be", 0.8915, 0.3353, 0.8424], ["Be", 0.8454, 0.5059, 0.8291], ["O", 0.019, 0.3797, 0.668], ["O", 0.4979, 0.1302, 0.7304], ["O", 0.4101, 0.7108, 0.8403], ["O", 0.2428, 0.2103, 0.6785], ["P", 0.7005, 0.464, 0.7786], ["O", 0.8166, 0.4142, 0.8587], ["O", 0.3217, 0.1216, 0.9638], ["P", 0.5251, 0.5248, 0.9316], ["P", 0.3217, 0.9827, 0.9521], ["O", 0.697, 0.8723, 0.7157], ["O", 0.6589, 0.6458, 0.9178], ["O", 0.5909, 0.4209, 0.8685], ["Be", 0.1731, 0.765, 0.9086], ["O", 0.0342, 0.7197, 0.9277], ["O", 0.6775, 0.3323, 0.6254], ["O", 0.6089, 0.9891, 0.7511], ["O", 0.8239, 0.4289, 0.7666], ["Be", 0.7078, 0.8418, 0.6844], ["P", 0.5337, 0.5379, 0.6613], ["Be", 0.7081, 0.6726, 0.8853], ["P", 0.3025, 0.0227, 0.7836], ["O", 0.24, 0.6604, 0.9145], ["O", 0.5083, 0.816, 0.9243], ["O", 0.6517, 0.3114, 0.9637], ["O", 0.9748, 0.67, 0.8307], ["O", 0.346, 0.8783, 0.6638], ["O", 0.8496, 0.0173, 0.7572], ["O", 0.643, 0.2583, 0.9006], ["P", 0.0046, 0.763, 0.8605], ["O", 0.1432, 0.7887, 0.6246], ["O", 0.8041, 0.1457, 0.7164], ["O", 0.3487, 0.186, 0.8557], ["O", 0.5633, 0.3539, 0.7651], ["O", 0.8042, 0.4874, 0.925], ["O", 0.8292, 0.9764, 0.667], ["Be", 0.4639, 0.869, 0.8486], ["O", 0.4963, 0.5189, 0.628], ["O", 0.0532, 0.9123, 0.8485], ["O", 0.606, 0.6882, 0.8649], ["O", 0.9865, 0.5235, 0.9641], ["Be", 0.7275, 0.7152, 0.7963], ["O", 0.8635, 0.2016, 0.8563], ["P", 0.2979, 0.3348, 0.7001], ["O", 0.4634, 0.1529, 0.6648], ["Be", 0.076, 0.3977, 0.73], ["O", 0.1493, 0.3445, 0.6234], ["O", 0.3048, 0.1586, 0.6247], ["O", 0.7013, 0.8591, 0.966], ["Be", 0.0717, 0.743, 0.8025], ["O", 0.4637, 0.9938, 0.965], ["O", 0.388, 0.5392, 0.9231], ["Be", 0.7255, 0.1742, 0.6919], ["P", 0.9447, 0.4501, 0.6837], ["O", 0.295, 0.1246, 0.7628], ["O", 0.9723, 0.9973, 0.9655], ["O", 0.4032, 0.3309, 0.721], ["Be", 0.6476, 0.3499, 0.9308], ["O", 0.1829, 0.3575, 0.7145], ["O", 0.187, 0.3285, 0.9644], ["O", 0.8548, 0.6558, 0.6242], ["O", 0.7485, 0.6219, 0.7725], ["Be", 0.2668, 0.7711, 0.6396], ["P", 0.3725, 0.6807, 0.9301], ["Be", 0.4329, 0.3599, 0.8565], ["O", 0.3957, 0.4676, 0.8436], ["Be", 0.9776, 0.6335, 0.6374], ["O", 0.7918, 0.0674, 0.8104], ["P", 0.4803, 0.0211, 0.658], ["P", 0.834, 0.9958, 0.9493], ["O", 0.4077, 0.1202, 0.8088], ["P", 0.4617, 0.9788, 0.7395], ["O", 0.1938, 0.8539, 0.9684], ["O", 0.8602, 0.866, 0.8033], ["O", 0.8587, 0.6977, 0.8753], ["O", 0.5853, 0.2009, 0.8481], ["O", 0.8371, 0.1343, 0.6238]]}, "definitions": "The barrier for holes is the channel's valence edge less the insulator's, and that for electrons is the insulator's conduction edge less the channel's. By our own rule, the glass's valence edge passes over one filled level for every 20 anions, which in oxides usually puts it 0.2 to 0.7 eV under the highest, and with nitrogen can put it further. Its conduction edge passes over up to as many empty levels that are spread over fewer than ten atoms.", "run_times": ["r²SCAN and HSE06 on the channel's crystal (8 atoms): 8 s on 16 vCPUs (Intel Xeon).", "melt, quench and vibrations of the glass with PET-MAD, 6 runs (121 atoms): 2,097 to 3,179 s each on 4 vCPUs (AMD EPYC).", "r²SCAN relaxation of the glass in the DFT code, 6 runs (121 atoms): 246 to 462 s each on 16 vCPUs (Intel Xeon).", "levels of the glass in the DFT code, once with HSE06 and twice with dielectric-dependent PBE0, 6 runs (121 atoms): 298 to 713 s each on 16 vCPUs (Intel Xeon).", "melt and quench of the insulator on the channel with PET-MAD, 10 runs (290 atoms): 1,028 to 1,959 s each on 16 vCPUs (AMD EPYC, Intel Xeon).", "r²SCAN relaxation of the stack in the DFT code, 10 runs (386 atoms): 204 to 654 s each on 16 vCPUs (Intel Xeon)."]}